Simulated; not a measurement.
{"formula": "La2Ir4BiSb3", "space_group": "P-4m2", "property": "relaxed structure and formation energy", "method": {"name": "r²SCAN", "program": "dft", "known_error": "On compounds other than oxides and halides in our tests, it missed measured formation enthalpies by 0.06 eV per atom and volumes by 1.6% on average. Its competing phases and elements may have used any of our builds. Put on one zero, their energies agreed within 0.13 meV per atom in nine of ten, but about one magnetic run in fifty ended in another state."}, "notes": ["A learned potential took the relaxation's first steps, and DFT finished it. No distortion of lower symmetry was looked for, except any that an order of spins or orbitals brings, so the crystal may be unstable against one.", "The values with spin–orbit coupling rest on a further run, with no atom moved and the spins started along c. All the others leave it out. In our tests on four compounds of Pb, formation energies lay 0.12 eV per atom below measured enthalpies on average without the coupling, and 0.03 below with it.", "The hull is built from a list of measured and predicted phases of these elements, in the same method. Most of those were relaxed by a learned potential and then loosely by DFT, which in a few left the potential's cell as it was.", "In our tests the cohesive energies of 22 transition metals missed by 0.4 eV per atom on average, and a compound carries its elements' errors in proportion.", "Without spin–orbit coupling, which lowers free atoms of Tl, Pb, Bi and Po, the cohesive energy is too high.", "The states at the Fermi level are averaged over about 0.1 eV.", "A label such as Ir1 counts that element's sites, in the structure's order.", "Our list of phases has no other structure of this formula, so none was compared.", "The magnetic orders were compared without spin–orbit coupling, which is strong on Ir, and can change which is lowest.", "r²SCAN can give a metal moments that are too large, or that the real one lacks, and can choose the wrong order."], "caution": "Some of these results are doubtful; see the notes after them.", "values": {"formation_energy_eV_per_atom": -0.643, "energy_above_hull_meV_per_atom": 74, "cohesive_energy_eV_per_atom": 5.27, "band_gap_eV": 0.0, "states_at_fermi_level_per_eV_per_atom": 0.55, "unenhanced_sommerfeld_coefficient_mJ_per_K2_per_mol_of_atoms": 1.3, "density_g_per_cm3": 12.03, "volume_Å3_per_atom": 22.37, "magnetic_order": "ferromagnetic", "kind_of_order_is_decided_in_this_method": false, "net_moment_μB_per_formula_unit": 0.82, "formation_energy_with_spin_orbit_eV_per_atom": -0.607, "band_gap_with_spin_orbit_eV": 0.0, "states_at_fermi_level_with_spin_orbit_per_eV_per_atom": 0.6, "dimensions_of_bonding": 3, "is_polar": false, "nearest_neighbours_Å": {"Ir–Sb": 2.57, "Ir–Bi": 2.68, "La–Ir": 3.44}, "neighbours": {"La": "8 Ir (4 at 3.44 and 4 at 3.52 Å), 6 Sb (4 at 3.45 and 2 at 3.58 Å) and 2 Bi at 3.58 Å [1 more Sb at 3.94 Å]", "Ir1 and Ir2": "4 Sb at 2.67 Å, 4 Ir at 3.24 Å and 4 La at 3.44 Å", "Ir3": "3 Sb (1 at 2.57 and 2 at 2.68 Å), 2 Bi at 2.68 Å and 4 La at 3.52 Å", "Bi": "4 Ir at 2.68 Å, 4 Sb at 3.24 Å and 4 La at 3.58 Å [distorted cuboctahedron]", "Sb1": "4 Ir at 2.68 Å, 4 Bi at 3.24 Å and 4 La at 3.58 Å [distorted cuboctahedron]", "Sb2": "5 Ir (1 at 2.57 and 4 at 2.67 Å) and 4 La at 3.45 Å [1 more La at 3.94 Å]"}, "lowest_mixture_of_other_formulas": [{"formula": "La2Ir3Sb4", "space_group": "Pnma", "share_of_atoms": 0.6, "formation_energy_eV_per_atom": -0.86, "structure_is_from": "the Materials Project"}, {"formula": "Ir", "share_of_atoms": 0.167}, {"formula": "LaBi", "space_group": "Fm-3m", "share_of_atoms": 0.133, "formation_energy_eV_per_atom": -1.312, "structure_is_from": "the Materials Project"}, {"formula": "IrBiSb", "space_group": "P2_1/c", "share_of_atoms": 0.1, "formation_energy_eV_per_atom": -0.263, "structure_is_from": "Alexandria"}], "energy_above_that_mixture_meV_per_atom": 74}, "structure": {"cell": {"a": 4.584, "c": 10.646}, "sites": [["La", "2g", 0, 0.5, 0.2411], ["Ir", "1a", 0, 0, 0], ["Ir", "1b", 0.5, 0.5, 0], ["Ir", "2g", 0, 0.5, 0.6302], ["Bi", "1c", 0.5, 0.5, 0.5], ["Sb", "1d", 0, 0, 0.5], ["Sb", "2g", 0, 0.5, 0.8711]], "relaxed_in": "r²SCAN", "before_relaxation": {"source": "a calculated one from the Alexandria database", "space_group": "P-4m2", "cell": {"a": 4.583, "c": 10.81}, "sites": [["La", "2g", 0, 0.5, 0.2393], ["Ir", "1a", 0, 0, 0], ["Ir", "1b", 0.5, 0.5, 0], ["Ir", "2g", 0, 0.5, 0.6322], ["Bi", "1c", 0.5, 0.5, 0.5], ["Sb", "1d", 0, 0, 0.5], ["Sb", "2g", 0, 0.5, 0.8698]]}}, "notes_on_the_results": {"notes": ["The formation energy is relative to double hcp La, fcc Ir, rhombohedral Bi and rhombohedral Sb.", "The magnetic order is undecided, since the lowest states are too close to rank with confidence."]}, "run_times": {"relaxation_and_ground_state": ["The learned potential PET-MAD, first guess at the structure, which DFT may not use (10 atoms): 12 s on 4 vCPUs (AMD EPYC).", "r²SCAN single point, 6 runs: from 23 s (10 atoms, 144 k-points, light settings) to 1.7 min (20 atoms, 72 k-points, spin-polarised, light settings) on 4 vCPUs (Intel Xeon), summing to 4.9 min.", "r²SCAN single point, 8 runs (spin-polarised): from 15 s (10 atoms, 384 k-points) to 2.3 min (40 atoms, 128 k-points) on 16 vCPUs, summing to 6.1 min.", "r²SCAN relaxation, 3 runs (spin-polarised): from 20 s (10 atoms, 192 k-points, 5 steps) to 8.5 min (40 atoms, 128 k-points, 5 steps) on 16 vCPUs, summing to 15 min.", "r²SCAN single point (10 atoms, 144 k-points, spin-polarised, light settings): 2.1 min on 4 vCPUs (Intel Xeon).", "r²SCAN single point, 2 runs (20 atoms, 72 k-points, spin-polarised, light settings): 73 s to 2.0 min each on 16 vCPUs.", "r²SCAN single point with band energies (10 atoms, 512 k-points, bands at 121 k-points, spin-polarised): 36 s on 16 vCPUs (AMD EPYC).", "r²SCAN single point with density of states (10 atoms, 147 k-points, 1,176-point k-mesh for the density of states, spin-polarised): 21 s on 16 vCPUs (AMD EPYC).", "r²SCAN+SOC single point with density of states (10 atoms, 147 k-points, 1,176-point k-mesh for the density of states): 92 s on 16 vCPUs (Intel Xeon).", "Together these used 7.7 vCPU-hours."]}}